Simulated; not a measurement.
{"formula": "CrNbTe4", "space_group": "P2/m", "property": "magnetic ground state among collinear orders", "method": {"name": "r²SCAN+rVV10", "program": "dft", "known_error": "On metals of V to Ni other than oxides and halides in our tests, it told rightly whether a magnet has a net moment or is an antiferromagnet in 82 of 96, made strong magnets' net moments 14% too large on average, and gave moments to 13 of 22 that have no magnetic order. Its competing phases and elements may have used any of our builds. Put on one zero, their energies agreed within 0.13 meV per atom in nine of ten, but about one magnetic run in fifty ended in another state."}, "notes": ["The moments are spins alone, and a site's is that within a sphere whose radius is about 0.4 of its atom's shortest bond.", "A label such as Te1 counts that element's sites, in the structure's order.", "The values with spin–orbit coupling rest on a further run, with no atom moved and the spins started along c. All the others leave it out.", "Plain r²SCAN's moments in the antiferromagnetic metals that we tested were about right where the measured ones are large, but 1 to 2 μB too high where those are about 2 μB or less. Plain r²SCAN also gives moments, small or large, to many metals that have no magnetic order."], "caution": "Some of these results are doubtful; see the notes after them.", "structure": {"cell": {"a": 6.457, "b": 3.751, "c": 6.807, "beta": 90.21}, "sites": [["Cr", "1a", 0, 0, 0], ["Nb", "1e", 0.5, 0.5, 0], ["Te", "2m", 0.3233, 0, 0.7423], ["Te", "2n", 0.1596, 0.5, 0.2476]], "relaxed_in": "r²SCAN+rVV10", "starting_structure": "a calculated one from the Alexandria database"}, "values": {"magnetic_order": "antiferromagnetic", "kind_of_order_is_decided_in_this_method": true, "net_moment_μB_per_formula_unit": 0.0, "site_moments_μB": {"Cr": [2.95, -2.95], "Te1": [0.04, -0.04], "Te2": [0.07, -0.07]}, "with_spin_orbit": {"sizes_of_spin_moments_μB": {"Cr": 2.95}}, "without_it_on_the_same_k_points": {"sizes_of_spin_moments_μB": {"Cr": 2.95}}, "list_of_orders": [{"order": "the ground state's order (spins opposed in none of the Cr–Cr pairs at 3.73 Å, all at 6.49 Å and all at 6.79 Å)", "energy_meV_per_magnetic_atom": -18.4}, {"order": "spins opposed in none of the Cr–Cr pairs at 3.73 Å, all at 6.49 Å and half at 6.79 Å", "energy_meV_per_magnetic_atom": -17.7}, {"order": "spins opposed in none of the Cr–Cr pairs at 3.73 Å, all at 6.49 Å and none at 6.79 Å", "energy_meV_per_magnetic_atom": -16.5}, {"order": "spins opposed in all of the Cr–Cr pairs at 3.73 Å, none at 6.49 Å and all at 6.79 Å", "energy_meV_per_magnetic_atom": -15.1}, {"order": "parallel spins", "energy_meV_per_magnetic_atom": 0}]}, "ground_state": {"method": "r²SCAN+rVV10", "program": "dft", "energy_above_hull_meV_per_atom": 50}, "notes_on_the_results": {"notes": ["By their coarse meshes of k-points, the list's energies can be several meV off.", "Spins are parallel out to 3.75 Å, and opposed in all of the Cr–Cr pairs at 6.46 Å and in all at 6.81 Å. The spins form alternating (1 0 −1) layers, 4.7 Å apart.", "This is the lowest state found from 11 collinear starts. The list's distances and energies, per Cr, are from rougher runs with fewer k-points, on the structure relaxed from parallel spins. With the two compared states relaxed and with the full k-points, this state lies 21 meV per Cr below parallel spins. The list leaves out further states, from −11.4 up.", "Spin–orbit coupling takes the ground state's density of states at the Fermi level from 0.23 to 0.29 per eV per atom."]}}